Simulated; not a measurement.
{"formula": "Cs2TlNi2F7", "space_group": "I4/mmm", "property": "band gap", "method": {"name": "HSE06, without phonons or spin–orbit coupling, but for the values that name the coupling", "program": "dft", "known_error": "In our tests on 44 magnetic insulators of 3d metals, HSE06 missed the measured gap, mostly an edge of absorption, by 0.7 eV on average, and was usually too wide."}, "notes": ["Whether the gap is direct is judged in the zone of the magnetic cell, which is twice as large as the crystal's primitive cell and folds its bands.", "Excitations within a partly filled d shell can absorb light far below this gap.", "That is with the moments along c, and is only an estimate, since a magnet's band edges may be other states in the two methods.", "The remaining notes are on the crystal's structure and ground state.", "r²SCAN+U can choose the wrong magnetic order, or give one to a crystal that really has none."], "structure": {"cell": {"a": 4.156, "c": 22.889}, "sites": [["Cs", "4e", 0, 0, 0.1847], ["Tl", "2a", 0, 0, 0], ["Ni", "4e", 0, 0, 0.4116], ["F", "2b", 0, 0, 0.5], ["F", "4e", 0, 0, 0.3248], ["F", "8g", 0, 0.5, 0.0891]], "relaxed_in": "r²SCAN+U (U = 2.4 eV on Ni)", "starting_structure": "a calculated one from the Alexandria database"}, "values": {"band_gap_eV": 5.02, "gap_type": "direct", "least_direct_gap_eV": 5.02, "band_gap_with_spin_orbit_eV": 5.0, "sizes_of_the_largest_moments_within_atomic_spheres_μB": {"Ni": 1.75}}, "ground_state": {"method": "r²SCAN+U", "program": "dft", "energy_above_hull_meV_per_atom": 18, "band_gap_eV": 4.06, "band_gap_with_spin_orbit_eV": 4.03, "magnetic_order": "antiferromagnetic"}, "notes_on_the_results": {"notes": ["The gap with spin–orbit coupling is HSE06's, less the 0.02 eV that the coupling takes from the gap in r²SCAN+U on this structure."]}, "run_times": {"this_property": ["HSE06 single point with band energies (24 atoms, 20 k-points, bands at 4 k-points, spin-polarised): 64 s on 16 vCPUs (Intel Xeon)."]}}